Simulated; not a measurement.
{"formula": "C28H28Cu2I2N6S2", "space_group": "P-1", "property": "spin–orbit splittings at the band edges", "method": {"name": "r²SCAN with spin–orbit coupling", "program": "dft", "known_error": "In our tests on 11 semiconductors with no atom heavier than tellurium, r²SCAN's split-off energies were typically 5% under the measured ones (in Carrier and Wei, arXiv:cond-mat/0403409), while its gaps are usually too narrow, and its spin splittings have had only one test against measurement (Sakano et al., arXiv:1205.3005)."}, "notes": ["The bands, and so the gap, were made self-consistent with spin–orbit coupling, with no atom moved.", "The crystal has an inversion, which with time reversal keeps every level twofold, so no band's spins are split.", "Coordinates of k are in the reciprocal axes of the conventional cell.", "The remaining notes are on the crystal's structure and ground state.", "r²SCAN binds monovalent Cu in halides too weakly against divalent Cu and the metal, by 0.3 to 0.5 eV for each Cu atom in our tests against measurement. So it makes the real CuCl, CuBr and CuI unstable, and halides with less Cu too stable.", "r²SCAN+rVV10 puts Cu's and Ag's filled d levels too high, so such a compound's gap is typically 0.6 to 1.1 eV too narrow, and can close."], "structure": {"cell": {"a": 7.71, "b": 9.635, "c": 11.498, "alpha": 109.51, "beta": 90.87, "gamma": 111.28}, "sites": [["N", "2i", 0.0986, 0.2849, 0.086], ["N", "2i", 0.1796, 0.4381, 0.3048], ["N", "2i", 0.2844, 0.7036, 0.5712], ["H", "2i", -0.0143, 0.8523, 0.1371], ["H", "2i", 0.0202, 0.5686, 0.3807], ["H", "2i", 0.0047, 0.8686, 0.6662], ["H", "2i", 0.1841, 0.5157, 0.8157], ["H", "2i", 0.1656, 0.949, 0.3494], ["H", "2i", 0.204, 0.9635, 0.7876], ["H", "2i", 0.2115, 0.0223, 0.6557], ["H", "2i", 0.2064, 0.0304, 0.0316], ["H", "2i", 0.318, 0.5798, 0.9895], ["H", "2i", 0.3727, 0.1881, -0.0045], ["H", "2i", 0.3652, 0.8467, 0.8978], ["H", "2i", 0.4193, 0.8571, 0.3798], ["H", "2i", 0.4668, 0.9903, 0.1284], ["H", "2i", 0.4934, 0.6733, 0.2], ["Cu", "2i", 0.3583, 0.5341, 0.4678], ["C", "2i", 0.0405, 0.4878, 0.2955], ["C", "2i", 0.0361, 0.6598, 0.9229], ["C", "2i", 0.0734, 0.5595, 0.8158], ["C", "2i", 0.0978, 0.8145, 0.1519], ["C", "2i", 0.1402, 0.7118, 0.0485], ["C", "2i", 0.1587, 0.921, 0.687], ["C", "2i", 0.1979, 0.3338, 0.1974], ["C", "2i", 0.198, 0.8677, 0.2703], ["C", "2i", 0.2298, 0.8013, 0.6225], ["C", "2i", 0.284, 0.6614, 0.0674], ["C", "2i", 0.3417, 0.818, 0.2874], ["C", "2i", 0.3487, 0.1237, 0.0597], ["C", "2i", 0.3838, 0.7143, 0.1856], ["C", "2i", 0.4968, 0.0552, 0.0643], ["S", "2i", 0.3696, 0.2622, 0.2161], ["I", "2i", 0.2949, 0.3095, 0.5638]], "relaxed_in": "r²SCAN+rVV10", "starting_structure": "a measured one from the Crystallography Open Database"}, "values": {"r²SCAN_gap_without_the_coupling_eV": 1.45, "r²SCAN_gap_with_the_coupling_eV": 1.42, "valence_top_at": "zone-boundary point k = (0, 0.5, 0)", "conduction_bottom_at": "zone-boundary point k = (0, 0.5, 0)", "valence_spin_splitting_meV": 0, "valence_spin_splitting_coefficient_α_eV_Å": 0, "conduction_spin_splitting_meV": 0, "conduction_spin_splitting_coefficient_α_eV_Å": 0}, "ground_state": {"method": "r²SCAN+rVV10", "program": "dft", "energy_above_hull_meV_per_atom": 207, "magnetic_order": "none"}, "notes_on_the_results": {"notes": ["Without the coupling, neither edge is a threefold level that lies clear of the other bands, so no split-off energy is given.", "The remaining notes are on the crystal's structure and ground state.", "Its volume ends 5% smaller than in the measured structure from which it began. The calculation leaves out thermal and zero-point expansion."]}, "run_times": {"this_property": ["r²SCAN single point, 2 runs (68 atoms): 10 s (18 k-points) and 37 s (60 k-points) on 16 vCPUs (AMD EPYC).", "r²SCAN single point with band energies, 2 runs (68 atoms, 18 k-points): 19 s (bands at 24 k-points) and 49 s (bands at 96 k-points) on 16 vCPUs (AMD EPYC).", "r²SCAN+SOC single point with band energies (68 atoms, 18 k-points, with a search for the band edges over many further k-points): 37 s on 16 vCPUs (AMD EPYC).", "Together these used 41 vCPU-minutes."]}}